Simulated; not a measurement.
{"formula": "Ag2BeSiS4", "space_group": "I-4", "property": "point defect", "of": {"defect": "interstitial H"}, "method": {"name": "r²SCAN supercell at one k-point, searched from several starting structures in PBEsol, corrected for its size, and set against HSE06's band edges", "program": "VASP 6.6.1, with our DFT code for the band edges and the permittivity, and pydefect 0.10.1 for the correction", "known_error": "Hydrogen's levels were 0.07 eV from measured ones on average in eight semiconductors, though in wide gaps it came out deep where a shallow state is also seen; formation energies were 0.5 eV off for Schottky and Frenkel pairs, nearly all in halides, and a like calculation of neutral oxygen vacancies was 0.8 eV off."}, "notes": ["Charges from +1 to −1 were calculated, in a supercell of 48 atoms whose images lie 10.1 Å apart. There, at one mean-value k-point, away from Γ, VASP relaxed eleven defect structures with PBEsol, and then, with r²SCAN, the best at each charge that the defect held. A relaxation stops, often at its first step in the second functional, once it is predicted to gain under 4 meV more in the first or 8 meV in the second, and that gain is counted. One that runs out of steps may have up to 50 meV left. The size correction (after Kumagai and Oba) uses a static permittivity of 8.1 to 8.6 by axis.", "H₂ is taken as no richer than at 1000 K and 1 bar, and all else is at 0 K. Steam and hydrogen's other gaseous compounds are counted only as solids at 0 K, so in a crystal that hydrogen reduces easily the true formation energy is higher.", "Only its likeliest places were calculated, so a lower one may have been missed. Only the nearest neighbours are listed, so longer bonds may be left out. HSE06 often makes so wide a gap too narrow, by a few tenths of an eV or, in the widest, by over 2 eV, so levels may lie further from one edge or both than is given, and one just inside the true gap may be missed. The edges' error also passes into the formation energies of charged states, and of those with a shallow or localised carrier.", "The remaining notes are on the crystal's structure and ground state.", "r²SCAN puts Cu's and Ag's filled d levels too high, so such a compound's gap is typically 0.6 to 1.1 eV too narrow, and can close."], "values": {"host_band_gap_eV": 3.38, "stable_charges": [1, -1], "transition_levels": [{"charges": "+1/-1", "above_valence_band_eV": 1.82, "below_conduction_band_eV": 1.56}], "formation_energy_with_fermi_level_at_valence_band_top_eV": {"+1": 0.3, "0": 2.71, "-1": 3.94}, "formation_energy_with_fermi_level_in_mid_gap_eV": 1.99, "growth_for_these_energies": {"favours_the_defect": "most", "chemical_potentials_from_elements_at_0_K_eV": {"H": -0.71}, "in_equilibrium_with": ["H₂ gas at 1000 K and 1 bar"]}}, "structure": {"cell": {"a": 5.63, "c": 9.646}, "sites": [["Ag", "2a", 0, 0, 0], ["Ag", "2c", 0, 0.5, 0.25], ["Be", "2b", 0, 0, 0.5], ["Si", "2d", 0, 0.5, 0.75], ["S", "8g", 0.1858, 0.25, 0.6232]], "relaxed_in": "r²SCAN", "starting_structure": "a calculated one from the Alexandria database"}, "ground_state": {"method": "r²SCAN", "program": "our DFT code", "energy_above_hull_meV_per_atom": 0, "magnetic_order": "none"}, "notes_on_the_results": {"notes": ["Aligned by the mean electrostatic potential, HSE06's valence-band top lies 0.54 eV below r²SCAN's, and its conduction-band bottom 0.16 eV above r²SCAN's, whose gap is 2.68 eV with the supercell's settings. Unless it is said below, a deep level stays put while those edges move, so its depth changes by that edge's shift.", "The level (+1/−1) takes more than one electron at once (negative U), and there the charge 0 lies 0.59 eV higher.", "At a charge of +1, it has 1 S at 1.37 Å, and one Ag atom has moved 0.8 Å away from it. At a charge of −1, it has 1 Si at 1.48 Å."]}, "run_times": {"this_property": ["Our DFT code, r²SCAN single point (8 atoms, 4×4×4 k-mesh): 11 s on 4 vCPUs (AMD EPYC 7R43).", "Our DFT code, HSE06 single point with band energies (8 atoms, 4×4×4 k-mesh, bands at 1 k-point): 13 s on 16 vCPUs (AMD EPYC).", "Our DFT code, r²SCAN single point with band energies (8 atoms, 5×5×5 k-mesh, bands at 4 k-points): 7 s on 4 vCPUs (Intel Xeon 6975P-C).", "Our DFT code, r²SCAN DFPT Γ-point phonons, permittivity and Born charges with their ground state (8 atoms, 5×5×5 k-mesh, further k-points of its own for the field's response): 87 s on 4 vCPUs (Intel Xeon Platinum 8488C).", "pydefect, finite-size charge corrections, 11 runs: 2 s each on 4 vCPUs (AMD EPYC), summing to 22 s.", "Its runs, timed or not, include those on the perfect crystal, and any on an element, but not those behind its hull of competing phases."]}}